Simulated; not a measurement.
{"formula": "K4PI", "space_group": "Pnma", "property": "relaxed structure and formation energy", "method": {"name": "r²SCAN+rVV10", "program": "dft"}, "notes": ["A learned potential took the relaxation's first steps, and DFT finished it. No distortion of lower symmetry was looked for, except any that an order of spins or orbitals brings, so the crystal may be unstable against one.", "The values with spin–orbit coupling rest on a further run, with no atom moved. All the others leave it out.", "The hull is built from a list of measured and predicted phases of these elements, in the same method. Most of those were relaxed by a learned potential and then loosely by DFT, which in a few left the potential's cell as it was.", "A label such as K1 counts that element's sites, in the structure's order.", "The formation energy is relative to bcc K, black P (measured enthalpies usually start from red P or else from white P, which lies higher) and solid I₂.", "Our list of phases has no other structure of this formula, so none was compared."], "caution": "Some of these results are doubtful; see the notes after them.", "values": {"formation_energy_eV_per_atom": -0.805, "energy_above_hull_meV_per_atom": 0, "cohesive_energy_eV_per_atom": 2.25, "band_gap_eV": 0.57, "gap_is_direct": true, "least_direct_gap_eV": 0.57, "density_g_per_cm3": 2.29, "volume_Å3_per_atom": 38.01, "magnetic_order": "none", "formation_energy_with_spin_orbit_eV_per_atom": -0.8, "band_gap_with_spin_orbit_eV": 0.57, "least_direct_gap_with_spin_orbit_eV": 0.57, "dimensions_of_bonding": 3, "is_polar": false, "nearest_neighbours_Å": {"K–P": 3.24, "K–I": 3.51}, "neighbours": {"K1": "3 P (1 at 3.31 and 2 at 3.35 Å) and 1 I at 3.52 Å [KP₃I tetrahedron, angles 101 to 115°]", "K2": "2 P at 3.24 Å and 2 I at 3.51 and 3.55 Å [KP₂I₂, with angles of 83, 106, 109 and 123°]", "K3": "1 P at 3.25 Å and 4 I (2 at 3.65 and 2 at 3.66 Å) [KPI₄ square pyramid]", "K4": "3 P (1 at 3.35 and 2 at 3.45 Å) [KP₃, with angles of 97 and 110°]", "P": "9 K at 3.24 to 3.45 Å", "I": "7 K at 3.51 to 3.66 Å"}, "shortest_distances_of_other_pairs_Å": {"K–K": 3.56}, "lowest_mixture_of_other_formulas": [{"formula": "K3P", "space_group": "P6_3/mmc", "share_of_atoms": 0.667, "formation_energy_eV_per_atom": -0.36, "structure_is_from": "the Materials Project"}, {"formula": "KI", "space_group": "Fm-3m", "share_of_atoms": 0.333, "formation_energy_eV_per_atom": -1.693, "structure_is_from": "the Materials Project"}], "energy_above_that_mixture_meV_per_atom": 0}, "structure": {"cell": {"a": 8.498, "b": 5.188, "c": 20.692}, "sites": [["K", "4c", -0.0018, 0.25, 0.0589], ["K", "4c", 0.099, 0.25, 0.3665], ["K", "4c", 0.0819, 0.25, 0.7967], ["K", "4c", 0.1419, 0.25, 0.5387], ["P", "4c", 0.2516, 0.25, 0.9375], ["I", "4c", 0.2211, 0.25, 0.2024]], "relaxed_in": "r²SCAN+rVV10", "before_relaxation": {"source": "a guess, made by putting other elements into another crystal's structure, and relaxing or resizing it with learned potentials", "space_group": "Pnma", "cell": {"a": 8.586, "b": 5.213, "c": 21.325}, "sites": [["K", "4c", 0.0002, 0.25, 0.0604], ["K", "4c", 0.0875, 0.25, 0.3679], ["K", "4c", 0.096, 0.25, 0.8013], ["K", "4c", 0.1423, 0.25, 0.534], ["P", "4c", 0.2515, 0.25, 0.9382], ["I", "4c", 0.2094, 0.25, 0.2066]]}}, "notes_on_the_results": {"notes": ["With a gap as narrow as this crystal's, r²SCAN+rVV10 can put the wrong valley lowest, as it does in Ge.", "No moments survive from a start with parallel spins.", "The band gap is direct, at Γ.", "At its size, the gap in r²SCAN+rVV10 is typically 20 to 40% too narrow, by our tests, and can be under half the real one."], "on_the_method": {"known_error": "On compounds with a large volume per atom in our tests, it missed measured formation enthalpies by 0.06 eV per atom and volumes by 1.7% on average. Its competing phases and elements may have used any of our builds. Put on one zero, their energies agreed within 0.13 meV per atom in nine of ten, but about one magnetic run in fifty ended in another state."}}, "run_times": {"relaxation_and_ground_state": ["The learned potential PET-MAD, first guess at the structure, which DFT may not use (24 atoms): 10 s on 4 vCPUs (Intel Xeon).", "r²SCAN+rVV10 single point (24 atoms, 12 k-points, spin-polarised): 26 s on 16 vCPUs (Intel Xeon).", "r²SCAN+rVV10 single point (24 atoms, 18 k-points): 44 s on 4 vCPUs (Intel Xeon).", "r²SCAN+rVV10 relaxation, 2 runs (24 atoms): 27 s (48 k-points, 2 steps) and 47 s (24 k-points, 7 steps) on 16 vCPUs (Intel Xeon).", "r²SCAN+rVV10 single point with band energies, 2 runs (24 atoms, 24 k-points): 20 s (bands at 4 k-points) and 48 s (bands at 57 k-points) on 16 vCPUs (Intel Xeon).", "r²SCAN+rVV10+SOC single point with band energies, 2 runs (24 atoms, 18 k-points, bands at 13 k-points): 49 to 58 s each on 16 vCPUs (Intel Xeon).", "Together these used 77 vCPU-minutes."]}}